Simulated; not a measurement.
{"fragment": "CH3CH2OH", "formula": "C2H6O", "covered_by": "CH2CHCH2*, 3 in the cell, or 2.7 a nm²", "face": "Mo(110)", "about": "Part of a network of reactions for the thermal atomic layer deposition of Mo on itself. The slab was cut from the crystal at rev-vdW-DF2's lattice (a = 3.149 Å), and is 6.7 Å thick, with its lowest 50% of atoms held. In rev-vdW-DF2's tests of this slab with Cl, CO and an adatom, a finer k-mesh than the energies' moved an energy of adsorption by up to 0.03 eV (1.5%), a wider cell (where the site was the same) by 0.02 eV (0.8%), and more held layers by 0.02 eV (0.9%), where the percentages are of those energies' mean size. ", "method": "Plane-wave PAW DFT in our DFT code. rev-vdW-DF2 made the structures and vibrations, from starts that learned potentials proposed, and r²SCAN+rVV10, optB88-vdW and RPBE are single points on those structures. optB88-vdW is close kin to rev-vdW-DF2, so their agreement shows little. RPBE has no dispersion, so it binds large fragments too weakly, to the slab and to each other. A star marks what is adsorbed. Energies are electronic, with no zero-point energy unless they say so. PET-MAD ran with D3 dispersion. The slab is Mo64, with its lowest 32 atoms held, in a cell of 1.12 nm² by 25 Å, with a dipole correction. Its k-mesh is 2×2 shifted for structures and 3×3 for energies, which are extrapolated from a Gaussian smearing of 0.2 eV. Each energy had a search for lower electronic states. rev-vdW-DF2's also tested for a magnet, and the other methods have spin only where it found one. In a bond or a structure the slab's atoms are marked (s) and the layer's (l), and z is from the slab's highest atom under the layer alone. Atoms count as bonded within 1.22 times the sum of their covalent radii plus 0.1 Å, and hollows of different stacking aren't told apart. Wavenumbers are with the slab held still, so by the reduced mass the stretch of a bond to one of its atoms is too low, by up to about half where that atom is much the lighter. The layer is held still too, so the stretch of a heavy atom's bond to one of its light atoms can be several times too low. The layer's copies are spectators, and whatever the equation names is added to them. Every structure has that same count, which stay whole on the slab but are arranged anew, and its energy is taken against the layer alone, as its own search arranged it, which needn't be the lowest way. What is added can squeeze the spectators into the rest of a small cell, which can cost more than on a wide face at this coverage. Only a metal atom that is added, bare or in a complex, may bond to spectators, and not if one of its ligands is their like. Any other bond to one counts as another species, and so as another step. Whether such a layer would form, or last at a process's temperature, isn't tested here.", "the_layer_alone_in_rev-vdW-DF2": {"copies_by_their_bonds": {"C to 1 Mo; C to 2 Mo; C to 3 Mo; H to 1 Mo (×2)": 2, "C to 1 Mo; C to 3 Mo (×2); H to 1 Mo (×2)": 1}}, "known_errors": ["Against 9 binding energies of H, O and small molecules on Ru, Rh and Ir, derived from measurements, the mean absolute error was 0.33 eV (29% of the mean size) in rev-vdW-DF2, 0.49 (43%) in r²SCAN+rVV10, 0.33 (29%) in optB88-vdW and 0.29 (25%) in RPBE. In rev-vdW-DF2, all of them were too strong. RPBE's error is mostly that of NH₃ and two alkanes, which it binds too weakly or not at all. In rev-vdW-DF2, 7 differences between them of over 0.2 eV (0.61 on average) were 25% off, and 100% had the right sign. So rev-vdW-DF2 missed our pass mark (0.2 eV and 25%, with differences under 50% off and 85% right in sign). Trends between faces are barely tested. No measured case had a halogen, a precursor or a large ligand, or was on Mo or a compound.", "That check is of clean faces. Among spectators only two values were checked, water's binding among O on Ru and CO's barrier to burning among O on Rh (with 0.44 of a layer, against the measured 0.5), and the mean absolute error was 0.18 eV (20% of the mean size) in rev-vdW-DF2, 0.33 (37%) in r²SCAN+rVV10, 0.18 (21%) in optB88-vdW and 0.27 (30%) in RPBE. These are too few for a pass.", "A lower arrangement may exist. A fragment that is no step's reactant has seldom had such a start.", "Of 161 random states and tops on covered faces, a search twice as long from another seed found one lower by over 0.1 eV for 29 (18%), by 1.12 eV at most, and only a higher one for 25. It found one for 1 of the 2 that had none.", "In 14 random cases with no spin in the narrower cells, VASP's r²SCAN+rVV10 gave the saddles' heights over their two ends within 0.008 eV of this program's on average (1.0% of their mean size), and 0.04 eV at worst."], "search": "The learned potential PET-MAD relaxed 72 starts, and then 32 changes to the lowest. Another learned potential relaxed the lowest again. DFT relaxed 5 of the proposed structures.", "reaction": "CH3CH2OH(g) → CH3CH2OH*", "its_energy_eV": {"covered": {"rev-vdW-DF2": -0.67, "r²SCAN+rVV10": -0.79, "optB88-vdW": -0.76, "RPBE": 0.22, "range": "1.01 eV, 166% of their mean size (0.12 eV without RPBE)", "signs": "differ, but only by RPBE's"}, "clean": {"rev-vdW-DF2": -0.92, "r²SCAN+rVV10": -1.08, "optB88-vdW": -0.96, "RPBE": -0.14}}, "rise_from_the_clean_face_eV": {"rev-vdW-DF2": 0.25, "r²SCAN+rVV10": 0.29, "optB88-vdW": 0.2, "RPBE": 0.36, "range": "0.16 eV, 58% of their mean size (0.09 eV without RPBE)", "signs": "agree"}, "in_rev-vdW-DF2": {"bonded": "O to 1 Mo", "bonded_on_the_clean_face": "O to 2 Mo", "bonds_to_the_slab_Å": {"O8–Mo(s)": [2.35]}, "own_bonds_Å": {"C1–H2": 1.1, "C1–H3": 1.1, "C1–H4": 1.1, "C1–C5": 1.51, "C5–H6": 1.11, "C5–H7": 1.1, "C5–O8": 1.46, "O8–H9": 0.99}, "bader_charge_e": -0.07, "bader_charges_e": {"C1": 0.02, "H2": 0.0, "H3": 0.0, "H4": 0.01, "C5": 0.44, "H6": 0.0, "H7": 0.0, "O8": -1.1, "H9": 0.55}, "work_function_eV": {"the_layer_alone": 3.64, "with_it": 3.26}, "wavenumbers_cm-1": "57 85 107 123 161 213 280 409 546 792 845 1004 1036 1129 1209 1262 1349 1382 1420 1430 1446 2874 2900 2943 2984 3015 3307", "to_the_nearest_spectators_Å": ["H2–H(l) 2.38", "H9–C(l) 2.44", "O8–H(l) 2.50"], "structure_Å": "C1 0.00 0.00 3.63; H2 0.55 0.37 2.74; H3 -0.53 0.85 4.09; H4 0.73 -0.39 4.35; C5 -0.96 -1.10 3.23; H6 -0.41 -1.92 2.74; H7 -1.51 -1.49 4.10; O8 -1.94 -0.56 2.30; H9 -2.64 -1.24 2.14; Mo(s) -1.78 -0.41 -0.04; H(l) -0.37 2.45 2.06; C(l) -3.91 -3.33 2.18; H(l) -3.70 1.20 2.43"}, "run_times": ["a search for a fragment's layers with the learned potential PET-MAD (128 atoms): 2,305 s on 16 vCPUs (AMD EPYC).", "anneals by molecular dynamics, and relaxations with a learned potential, and not DFT (88 atoms): 115 s on one shared H100.", "relaxations with a learned potential, and not DFT, 2 runs (88 to 97 atoms): 1 to 2 s each on one shared H100.", "rev-vdW-DF2 relaxation of a slab in our DFT code, 9 runs (88 to 97 atoms): 65 to 229 s each on 16 vCPUs (AMD EPYC, Intel Xeon).", "rev-vdW-DF2 single point on a slab in our DFT code, with a search for lower electronic states, 3 runs (88 to 97 atoms): 36 to 483 s each on 16 vCPUs (AMD EPYC, Intel Xeon).", "a search for a fragment's poses with the learned potential PET-MAD (73 atoms): 307 s on 16 vCPUs (AMD EPYC).", "a search for a fragment's poses among spectators with the learned potential PET-MAD (97 atoms): 497 s on 16 vCPUs (AMD EPYC).", "r²SCAN+rVV10 single point on a slab in our DFT code, with a search for lower electronic states, 2 runs (88 to 97 atoms): 230 to 413 s each on 16 vCPUs (AMD EPYC, Intel Xeon).", "optB88-vdW single point on a slab in our DFT code, with a search for lower electronic states, 2 runs (88 to 97 atoms): 41 to 67 s each on 16 vCPUs (AMD EPYC).", "RPBE single point on a slab in our DFT code, with a search for lower electronic states, 2 runs (88 to 97 atoms): 42 to 69 s each on 16 vCPUs (AMD EPYC).", "rev-vdW-DF2 force constants of an adsorbate by finite differences in our DFT code, 2 runs (97 atoms): 511 to 2,076 s each on 16 vCPUs (AMD EPYC, Intel Xeon)."]}